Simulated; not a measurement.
{"formula": "FeSn3", "space_group": "I4_1/acd", "property": "Mössbauer parameters", "of": {"nucleus": "119Sn"}, "method": {"name": "r²SCAN", "program": "dft", "known_error": "In our tests its isomer shifts missed 27 measured ones by 0.12 mm/s on average, and its splittings were typically a quarter off, and too large for tin(II)."}, "notes": ["The parameters are for atoms at rest. Velocities are for the γ ray of 23.87 keV. The splitting has the sign of eQVzz, for the excited level's tabulated quadrupole moment Q of −132 mb (Stone, IAEA, INDC(NDS)-0833, 2021). A site's number counts its element's sites in the structure's order.", "The hyperfine field rests on the calculated magnetic order, leaves out its orbital and dipolar parts, and isn't given as a value. At Sb in Pd₂MnSb it was 15% too large (Phys. Rev. C 13, OSTI 7362589).", "The isomer shift is against CaSnO₃ or SnO₂, from the density at the nucleus by a straight line that is fitted to the measured shifts of 27 sites. How well it ranks similar crystals hasn't been tested.", "Spin–orbit coupling is left out, which can move the gradients at and beside Sn. In our tests it moved some heavy elements' by next to nothing, and Bi's in Bi₂Se₃ by over half.", "The gradients are those of the magnetic state, whose order, uneven filling of the orbitals or slight distortion can give a site a gradient or an asymmetry that the structure's symmetry forbids.", "The remaining notes are on the crystal's structure and ground state.", "r²SCAN puts the magnetic metals Cr, Fe and Co too low in energy beside many of their compounds, so one that has been made can seem unstable, most of all where that element is among its competing phases. r²SCAN puts grey tin, the reference for Sn, about 0.1 eV per atom too far below white tin, the metal (against the real difference in Mehl et al., arXiv:2010.07168). So a metal's formation energy can be about 0.1 eV too high for each Sn atom, as our fit to measured intermetallics also finds, with a wide scatter. That changes its energy above the hull only where elemental Sn is a competing phase.", "r²SCAN can give a metal moments that are too large, or that the real one lacks, and can choose the wrong order."], "values": {"sites": {"Sn1": {"isomer_shift_mm_per_s": 2.09, "quadrupole_splitting_mm_per_s": -1.11, "Vzz_1e21_V_per_m2": 12.3, "asymmetry": 0.75, "Vzz_axis": "along c", "contact_hyperfine_field_T": null}, "Sn2": {"isomer_shift_mm_per_s": 2.33, "quadrupole_splitting_mm_per_s": -0.96, "Vzz_1e21_V_per_m2": 11.1, "asymmetry": 0.51, "Vzz_axis": "at right angles to c", "contact_hyperfine_field_T": null}}, "mean_isomer_shift_mm_per_s": 2.25}, "structure": {"origin_choice": 2, "cell": {"a": 6.436, "c": 35.29}, "sites": [["Fe", "16d", 0, 0.25, 0.3389], ["Sn", "16f", 0.1571, 0.4071, 0.125], ["Sn", "32g", 0.2358, 0.0126, 0.0427]], "relaxed_in": "r²SCAN", "starting_structure": "a guess, made by putting other elements into another crystal's structure, and relaxing or resizing it with learned potentials"}, "ground_state": {"method": "r²SCAN", "program": "dft", "energy_above_hull_meV_per_atom": 159, "magnetic_order": "ferromagnetic"}, "notes_on_the_results": {"notes": ["At Sn1 the calculation gives a contact hyperfine field of +5.5 T, counted as positive along the crystal's net spin moment.", "At Sn2 the calculation gives a contact hyperfine field of +44.9 T, counted as positive along the crystal's net spin moment.", "By Löwdin's projections, Sn1's valence shell holds 1.49 s and 2.70 p electrons, of which the p orbital along the axis of Vzz holds 0.80 electrons, and the two across it 0.95 each on average; Sn2's valence shell holds 1.54 s and 2.57 p electrons, of which the p orbital along the axis of Vzz holds 0.79 electrons, and the two across it 0.89 each on average. These counts move charge from anions to cations, so they compare only between sites with like neighbours, and to about 0.03 electron. In our tests an imbalance of under 0.2 electron followed the gradient poorly. In a few test crystals an s electron was worth about +3.6 mm/s of shift, and a p electron −0.4."]}, "run_times": {"this_property": ["r²SCAN single point with electric field gradients, 2 runs (32 atoms, spin-polarised): 1.8 min (100 k-points) and 2.0 min (128 k-points) on 16 vCPUs (AMD EPYC).", "r²SCAN single point (32 atoms, 128 k-points, spin-polarised): 2.2 min on 16 vCPUs (AMD EPYC).", "Together these used 96 vCPU-minutes."]}}